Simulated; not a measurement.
{"material": "amorphous C₇₈H₂₂ at 1.914 g/cm³", "family": "covalent amorphous films", "design": {"base": "C", "second": "H", "second_percent": 22, "third": null, "third_percent": 0, "fourth": null, "fourth_percent": 0, "packing": 64}, "nominal_atomic_percent": {"C": 78.0, "H": 22.0}, "method": "One cell of this glass, which learned potentials quenched from the melt and DFT then relaxed. One cell's values scatter about the glass's. Springs hindered gas molecules from forming while it was hot, and where there is Si they also hinder any O from bonding to C or H. The density is an input. So fast a quench leaves far more dangling bonds than a real film has, and the composition may really crystallise or unmix. VASP then calculated the cells in r²SCAN+rVV10 at one k-point, without spin. A cell counts as relaxed if no force is over 0.15 eV/Å. A learned potential proposes how the ions follow a strain or a field, and directions in which it slides are pinned. That can leave one cell's modulus a fifth too high. The moduli are Voigt's averages, an upper bound. Neighbours are counted within 0.4 Å of the sum of their covalent radii but not across four-membered rings, and their means are over the atoms other than hydrogen. The mean bond length averages each kind of bond's median, and leaves out bonds to hydrogen. The formation energy is from the elements' crystals and molecules, whose runs had their own cutoff and k-meshes, with no correction. The electrons' responses are plain r²SCAN's. The spectrum is of independent electrons on a finer mesh, with the empty bands raised by HSE06's shift. The index is at 633 nm, from ε∞ in a finite field, with that spectrum's dispersion. A defect's absorption can pull a cell's index below √ε∞.", "check_against_measurements": {"summary": "Against measurements on deposited films, at their measured densities, this method's mean error, and its root-mean-square error in a change, were: Young's modulus 15% high and 31% (9 cases, and 4 with no value); index 31% high and 76% (10 cases, and 7 with no value); dielectric constant κ 4% low and 23% (13 cases, and 1 with no value). Over amorphous materials of all sorts, they were 1% high and 2% for 50 bond lengths, and 1% high and 13% for 53 coordination numbers. The index did no better than predicting no change. No formation energy or thermal conductivity was compared.", "properties": {"Young's modulus": {"bar": "missed, with an error in a change of 31%, against a bar of 22% and 143% for predicting no change", "least_change_taken_as_resolved": "37%"}, "dielectric constant κ": {"bar": "missed, with an error in a change of 23%, against a bar of 15% and 40% for predicting no change", "least_change_taken_as_resolved": "27%"}, "mean bond length": {"bar": "missed, with an error in a change of 2.7% among films, against a bar of 2% and 22% for predicting no change", "least_change_taken_as_resolved": "4%"}, "mean coordination number": {"bar": "missed, with an error in a change of 13% (15% among films), against a bar of 10% and 69% for predicting no change", "least_change_taken_as_resolved": "17%"}}, "failed": {"refractive index": "an error in a change of 76%, against a bar of 3.5% and 18% for predicting no change"}}, "atoms_in_the_cell": {"C": 92, "H": 26}, "density_g_per_cm3": 1.914, "youngs_modulus_gpa": 176.497, "mean_coordination": 3.13, "mean_bond_length_angstrom": 1.438, "formation_energy_ev_per_atom": 0.326, "pressure_gpa": -0.375, "bulk_modulus_gpa": 117.676, "shear_modulus_gpa": 70.597, "hse06_gap_between_levels_at_gamma_ev": 0.447, "failures": ["It gave no response to a field. Its gap in r²SCAN is under 0.25 eV, which is too narrow for a finite field."], "structure_from_the_learned_potential": {"cubic_cell_side_angstrom": 9.938, "positions_angstrom": {"C": [[5.456, 3.457, 7.038], [4.283, 1.54, 3.284], [5.984, 7.13, 7.053], [7.786, 5.398, 1.715], [4.126, 3.565, 1.841], [4.129, 5.656, 3.111], [7.124, 2.248, 5.298], [8.846, 7.602, 3.65], [7.083, 9.545, 4.447], [8.264, 7.388, 7.187], [3.485, 0.988, 4.321], [3.137, 5.625, 0.822], [5.402, 3.518, 9.559], [1.546, 0.949, 1.115], [1.598, 9.824, 2.131], [8.497, 6.203, 4.055], [6.029, 8.89, 3.54], [1.495, 3.805, 0.078], [1.602, 5.882, 8.876], [5.545, 9.546, 2.395], [9.432, 9.9, 1.081], [7.783, 1.64, 6.455], [5.828, 3.018, 5.775], [8.385, 9.249, 0.514], [8.654, 0.093, 8.009], [8.091, 5.266, 3.109], [3.654, 6.837, 6.48], [3.882, 5.415, 6.57], [1.593, 1.201, 6.698], [9.014, 3.703, 7.077], [0.481, 3.315, 9.164], [8.649, 5.707, 5.381], [2.592, 3.058, 3.755], [0.178, 7.846, 2.823], [2.35, 0.086, 6.995], [6.011, 5.816, 7.757], [4.807, 2.912, 0.785], [2.948, 0.021, 8.315], [0.167, 9.359, 2.357], [5.449, 2.782, 8.326], [7.85, 3.516, 4.857], [5.676, 7.55, 3.691], [3.572, 6.971, 0.633], [5.418, 1.096, 2.364], [9.461, 9.813, 3.682], [3.341, 9.569, 4.779], [8.374, 8.84, 3.959], [8.32, 8.985, 9.045], [2.723, 9.089, 5.897], [5.107, 1.568, 0.958], [7.724, 6.535, 9.453], [2.414, 1.965, 4.566], [7.001, 3.301, 2.455], [0.08, 4.138, 8.015], [5.036, 4.912, 7.141], [7.123, 9.244, 6.001], [3.557, 9.003, 9.162], [1.187, 7.274, 6.17], [3.741, 2.806, 2.965], [9.864, 1.96, 9.367], [4.514, 7.537, 1.568], [5.247, 0.807, 9.739], [1.7, 7.355, 9.078], [8.975, 1.211, 4.102], [8.17, 6.394, 0.821], [8.204, 7.679, 8.637], [0.464, 6.3, 6.835], [7.048, 7.904, 6.625], [8.539, 4.326, 5.783], [7.402, 1.251, 4.104], [8.565, 2.381, 7.332], [3.026, 7.776, 9.549], [9.924, 1.784, 4.844], [4.894, 9.321, 9.864], [6.832, 1.766, 2.682], [4.823, 6.928, 2.789], [2.52, 7.629, 6.124], [0.34, 1.018, 0.499], [6.999, 4.296, 1.292], [9.01, 6.515, 6.526], [7.63, 3.976, 3.527], [9.005, 1.525, 8.391], [4.983, 8.825, 1.341], [4.756, 7.618, 6.687], [5.346, 1.401, 8.482], [6.391, 4.476, 9.901], [7.745, 0.279, 6.78], [6.755, 5.571, 8.966], [1.228, 1.662, 5.351], [3.754, 4.926, 1.86], [0.773, 5.389, 7.877], [2.119, 5.051, 9.873]], "H": [[5.329, 0.777, 7.6], [4.738, 5.032, 3.76], [2.217, 8.997, 1.762], [1.905, 3.885, 3.652], [3.728, 8.807, 4.12], [6.007, 6.997, 4.556], [3.161, 4.721, 6.152], [4.729, 8.669, 6.454], [5.459, 3.647, 4.976], [1.364, 7.935, 8.236], [1.771, 3.212, 0.933], [5.611, 8.698, 9.298], [2.075, 0.216, 3.041], [8.916, 7.089, 1.132], [9.588, 9.67, 7.524], [0.981, 7.584, 9.884], [1.047, 7.78, 3.493], [1.314, 1.843, 7.516], [0.536, 8.008, 5.711], [7.838, 8.581, 1.16], [0.34, 9.571, 4.373], [0.386, 7.101, 2.059], [2.426, 1.513, 0.86], [3.055, 1.034, 8.686], [7.474, 1.291, 1.931], [3.231, 5.913, 3.694]]}}, "structure_relaxed_by_dft": {"cubic_cell_side_angstrom": 9.938, "positions_angstrom": {"C": [[5.471, 3.474, 7.035], [4.24, 1.54, 3.268], [5.935, 7.117, 7.056], [7.833, 5.364, 1.693], [4.078, 3.524, 1.805], [4.386, 5.566, 3.021], [7.11, 2.249, 5.3], [8.846, 7.577, 3.646], [7.083, 9.534, 4.454], [8.23, 7.403, 7.194], [3.472, 1.03, 4.341], [3.088, 5.635, 0.861], [5.422, 3.501, 9.557], [1.534, 0.952, 1.11], [1.596, 9.847, 2.148], [8.507, 6.186, 4.033], [6.028, 8.9, 3.549], [1.444, 3.815, 0.11], [1.588, 5.885, 8.882], [5.536, 9.555, 2.407], [9.415, 9.895, 1.107], [7.758, 1.643, 6.471], [5.821, 3.028, 5.761], [8.373, 9.231, 0.535], [8.611, 0.11, 8.04], [8.142, 5.235, 3.083], [3.605, 6.825, 6.432], [3.819, 5.4, 6.597], [1.558, 1.214, 6.719], [8.969, 3.721, 7.1], [0.432, 3.328, 9.194], [8.631, 5.71, 5.375], [2.569, 3.105, 3.753], [0.189, 7.836, 2.818], [2.268, 0.086, 7.004], [5.969, 5.821, 7.762], [4.836, 2.894, 0.783], [2.964, 0.024, 8.318], [0.161, 9.356, 2.376], [5.481, 2.78, 8.316], [7.827, 3.52, 4.866], [5.723, 7.546, 3.675], [3.55, 7.0, 0.65], [5.388, 1.093, 2.368], [9.474, 9.784, 3.725], [3.308, 9.6, 4.791], [8.376, 8.812, 3.985], [8.272, 8.996, 9.067], [2.673, 9.112, 5.896], [5.129, 1.552, 0.95], [7.724, 6.516, 9.439], [2.412, 2.043, 4.594], [7.034, 3.272, 2.451], [0.029, 4.152, 8.04], [4.988, 4.913, 7.164], [7.091, 9.255, 6.017], [3.518, 9.034, 9.183], [1.132, 7.315, 6.217], [3.685, 2.799, 2.919], [9.824, 1.976, 9.396], [4.537, 7.54, 1.563], [5.288, 0.799, 9.73], [1.678, 7.36, 9.095], [8.976, 1.191, 4.122], [8.207, 6.362, 0.795], [8.168, 7.684, 8.639], [0.403, 6.309, 6.861], [6.996, 7.919, 6.674], [8.521, 4.327, 5.795], [7.399, 1.241, 4.107], [8.532, 2.391, 7.354], [3.008, 7.776, 9.575], [9.938, 1.791, 4.806], [4.881, 9.327, 9.872], [6.824, 1.756, 2.689], [4.891, 6.921, 2.761], [2.465, 7.637, 6.114], [0.313, 1.028, 0.517], [7.028, 4.276, 1.275], [8.953, 6.521, 6.518], [7.667, 3.954, 3.518], [8.957, 1.541, 8.42], [4.981, 8.837, 1.347], [4.726, 7.588, 6.568], [5.375, 1.396, 8.459], [6.407, 4.47, 9.888], [7.716, 0.285, 6.803], [6.755, 5.559, 8.952], [1.214, 1.702, 5.357], [3.768, 4.927, 1.81], [0.722, 5.401, 7.897], [2.079, 5.061, 9.89]], "H": [[5.323, 0.771, 7.576], [5.193, 4.938, 3.412], [2.238, 9.014, 1.82], [1.896, 3.948, 3.655], [3.671, 8.839, 4.107], [6.091, 6.968, 4.511], [3.099, 4.688, 6.199], [4.727, 8.624, 6.271], [5.425, 3.644, 4.957], [1.357, 7.944, 8.25], [1.678, 3.242, 0.996], [5.553, 8.658, 9.295], [2.049, 0.287, 3.056], [8.966, 7.049, 1.1], [9.56, 9.699, 7.577], [0.943, 7.583, 9.893], [1.059, 7.775, 3.498], [1.403, 1.934, 7.516], [0.479, 8.078, 5.797], [7.86, 8.516, 1.164], [0.35, 9.544, 4.424], [0.397, 7.091, 2.047], [2.41, 1.523, 0.84], [3.279, 1.037, 8.556], [7.453, 1.262, 1.929], [3.628, 5.593, 3.824]]}}, "run_times": ["melt and quenches on learned NEPs in LAMMPS, and an anneal on PET-MAD-S 1.6, 6 runs (118 to 119 atoms): 3,432 to 3,955 s each on 4 vCPUs (Intel Xeon).", "r²SCAN+rVV10 relaxation in VASP, 5 runs (118 to 119 atoms): 283 to 479 s each on 16 vCPUs (AMD EPYC, Intel Xeon).", "a step, with no result, 3 runs: 43 to 62 s each on 16 vCPUs (AMD EPYC, Intel Xeon).", "r²SCAN+rVV10 elastic constants in VASP, 5 runs (118 to 119 atoms): 611 to 867 s each on 16 vCPUs (AMD EPYC, Intel Xeon).", "HSE06 levels in VASP, 3 runs (118 atoms): 83 to 156 s each on 16 vCPUs (AMD EPYC, Intel Xeon).", "r²SCAN optical spectrum in VASP, 3 runs (118 atoms): 323 to 440 s each on 16 vCPUs (AMD EPYC, Intel Xeon)."]}